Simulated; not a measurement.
{"formula": "TiRh", "space_group": "Cmmm", "property": "plasma frequency and Fermi velocity", "method": {"name": "r²SCAN", "program": "The DFT code and BoltzTraP2 26.3.1", "known_error": "In our tests on 28 metals, its plasma frequencies missed the measured ones by 13% in the median and were mostly too high, most of all in the magnets Fe and FeSn, at 1.7 and 2.6 times the measured."}, "notes": ["BoltzTraP2 interpolated the bands from 540 irreducible k-points. The sums over the Fermi surface are at 300 K, without spin–orbit coupling. The plasma frequency is Drude's, unscreened. All electrons are taken to have one mean free path λ, which isn't calculated. Correlations that make electrons heavier are left out."], "structure": {"cell": {"a": 5.961, "b": 6.747, "c": 2.926}, "sites": [["Ti", "4g", 0.2332, 0, 0], ["Rh", "4j", 0, 0.2751, 0.5]], "relaxed_in": "r²SCAN", "starting_structure": "a calculated one from the Open Quantum Materials Database"}, "values": {"plasma_frequency_eV": 4.79, "rms_fermi_velocity_1e5_m_per_s": 3.66, "resistivity_times_mean_free_path_1e-16_ohm_m2": 8.65, "lowest_plasma_frequency_eV": 4.53, "highest_plasma_frequency_eV": 5.05, "resistivity_times_mean_free_path_along_best_axis_1e-16_ohm_m2": 7.75, "resistivity_times_mean_free_path_along_worst_axis_1e-16_ohm_m2": 9.41}, "ground_state": {"method": "r²SCAN", "program": "dft", "energy_above_hull_meV_per_atom": 6, "magnetic_order": "none"}, "notes_on_the_results": {"notes": ["The plasma frequency is 5.05 eV along c, 4.77 along b and 4.53 along a, with a root mean square of 4.79. On their own k-mesh, these sums have 0.96 states per eV and atom at the Fermi level.", "The resistivity times λ is 7.75 × 10⁻¹⁶ Ω m² along b, 8.96 along c and 9.41 along a, with a harmonic mean of 8.65.", "The remaining notes are on the crystal's structure and ground state.", "The crystal lies 6 meV per atom above another structure of this formula, one built by analogy with a form of ZrRh, in space group Cmcm."]}, "run_times": {"this_property": ["r²SCAN single point with band energies, 3 runs (4 atoms, 792 k-points): from 9 s (bands at 204 k-points) to 15 s (bands at 320 k-points) on 4 vCPUs, summing to 34 s.", "BoltzTraP2, band interpolation and Boltzmann transport, 2 runs (4 atoms): 6 s (5 bands, 204 irreducible k-points) and 9 s (6 bands, 540 irreducible k-points) on 4 vCPUs (AMD EPYC).", "Together these used 3.3 vCPU-minutes."]}}